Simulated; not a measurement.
{"formula": "CoTe", "space_group": "P6_3/mmc", "property": "magnetocrystalline anisotropy and orbital moments", "method": {"name": "r²SCAN with spin–orbit coupling, in the projected form, by second variation, summed by tetrahedra, without the spins' canting", "program": "dft", "known_error": "On 20 ferromagnetic metals in our tests, given their measured structures and orders, it had the measured easy direction for 16 and the anisotropy constant within a factor of two for 10, but another order can reverse its sign. r²SCAN has no unique form for spins that can tilt. On 60 random magnets with small cells, in the DFT code but with smearing, older PAW data and coarser k-meshes, the spin–orbit part in its multicollinear form, which we trust less, differed from the projected form's by a median of 21%, and had the other sign for 6."}, "notes": ["The anisotropy is for 0 K, and includes the dipolar energy. We haven't tested the orbital moments against measurements.", "The remaining notes are on the crystal's structure and ground state.", "A non-collinear magnetic order, of which none was calculated, may be lower.", "r²SCAN can give a metal moments that are too large, or that the real one lacks, and can choose the wrong order.", "r²SCAN puts the magnetic metals Cr, Fe and Co too low in energy beside many of their compounds, so this crystal's energy above the hull may be too high."], "caution": "The crystal's structure or ground state is in some doubt; see the notes after the results.", "values": {"anisotropy_constant_MJ_per_m3": 3.57, "anisotropy_energy_meV_per_magnetic_atom": 0.83, "easy_axis": "a", "hard_axis": "c", "direction_is_clear_of_the_k_point_error": true, "orbital_moments_μB": {"spins along a": {"Co": 0.105}, "spins along [120]": {"Co": 0.089}}}, "structure": {"cell": {"a": 4.019, "c": 5.336}, "sites": [["Co", "2a", 0, 0, 0], ["Te", "2c", "1/3", "2/3", 0.25]], "relaxed_in": "r²SCAN", "starting_structure": "a calculated one from the Materials Project"}, "ground_state": {"method": "r²SCAN", "program": "dft", "energy_above_hull_meV_per_atom": 86, "magnetic_order": "antiferromagnetic"}, "notes_on_the_results": {"notes": ["In the calculated order, spins are opposed in all of the Co–Co pairs at 2.67 Å. The real crystal's pattern can be another.", "Spin–orbit coupling is added to the collinear state by second variation. In r²SCAN the spin moments within atomic spheres are Co ±1.54 μB.", "The easiest direction is a. Spins along [120] cost 0.83 meV per magnetic atom more, and along c, the hardest, 1.11. The barrier between the first two is K = 3.57 MJ/m³, to within about 0.07 from the k-points and how they are summed. The order has less symmetry than the crystal, and this is for the domain whose spins are reversed by the shortest step along [110] and kept by that along a.", "In meV per magnetic atom, the energy along [120] less that along a is made of +0.81 from spin–orbit coupling in second variation with smearing, +0.02 from removing the smearing and +0.00 from the dipolar fields between the atoms (without a sample's shape). Half the change in each element's spin–orbit energy is Co +0.16, Te +0.61. That splits what two elements cause together equally between them, and would add up to the first part if second order were exact.", "Orbital moments are means over a site's atoms, projected on orthogonalised (Löwdin) atomic orbitals, in second variation, and positive where parallel to the atom's spin.", "The dipolar part is summed over the spin density of the run without spin–orbit coupling. It leaves out each atom's field on itself, taking an atom to be all the points that lie nearest to it.", "In its projected form, r²SCAN sees the spin density only along the direction that is being tested, so a tilt of the spins away from that direction has no exchange field. Symmetry lets the spins cant when they lie along some of these directions. The projected form leaves out the energy of that canting, which can exceed the whole anisotropy, and reverse its sign.", "The finest k-mesh has 2,592 points. The directions' energies are summed on it by tetrahedra, which have no smearing but converge more slowly with the k-mesh. The density, the spin and orbital moments and the elements' shares have a Gaussian smearing of 0.1 eV. The PAW data and the cutoff, of 561 eV, are the defaults of the DFT code.", "The remaining notes are on the crystal's structure and ground state.", "In its magnetic order, a distortion strains the crystal by up to 1.2% and shifts atoms by up to 0.04 Å, which is averaged out in the structure that is given."]}, "run_times": {"this_property": ["r²SCAN single point (8 atoms, 324 k-points, spin-polarised): 18 s on 4 vCPUs (Intel Xeon).", "NumPy and SciPy, dipolar sum over the spin density: 3 s on 4 vCPUs (Intel Xeon).", "r²SCAN single point with force-theorem magnetic anisotropy, continued from the converged state (8 atoms, 324 k-points, 2,592-point k-mesh for the non-self-consistent bands, spin-polarised): 4.2 min on 4 vCPUs (Intel Xeon).", "Together these used 18 vCPU-minutes."]}}